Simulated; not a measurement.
{"formula": "Zr12Zn3Al", "space_group": "P4/mmm", "property": "relaxed structure and formation energy", "method": {"name": "r²SCAN", "program": "dft", "known_error": "On alloys and other crystals with few anions or none in our tests, it missed measured formation enthalpies by 0.05 eV per atom and volumes by 1.5% on average. Its competing phases and elements may have used any of our builds. Put on one zero, their energies agreed within 0.13 meV per atom in nine of ten, but about one magnetic run in fifty ended in another state."}, "notes": ["A learned potential took the relaxation's first steps, and DFT finished it. No distortion of lower symmetry was looked for, except any that an order of spins or orbitals brings, so the crystal may be unstable against one.", "The hull is built from a list of measured and predicted phases of these elements, in the same method. Most of those were relaxed by a learned potential and then loosely by DFT, which in a few left the potential's cell as it was.", "In our tests the cohesive energies of 22 transition metals missed by 0.4 eV per atom on average, and a compound carries its elements' errors in proportion.", "The states at the Fermi level are averaged over about 0.1 eV.", "A label such as Zr1 counts that element's sites, in the structure's order.", "The formation energy is relative to ω-Zr (lower in r²SCAN than its usual form), hcp Zn and fcc Al.", "Our list of phases has no other structure of this formula, so none was compared."], "structure": {"cell": {"a": 4.352, "c": 17.401}, "sites": [["Zr", "1a", 0, 0, 0], ["Zr", "1b", 0, 0, 0.5], ["Zr", "2g", 0, 0, 0.2487], ["Zr", "4i", 0, 0.5, 0.1248], ["Zr", "4i", 0, 0.5, 0.3746], ["Zn", "1c", 0.5, 0.5, 0], ["Zn", "2h", 0.5, 0.5, 0.2486], ["Al", "1d", 0.5, 0.5, 0.5]], "relaxed_in": "r²SCAN", "before_relaxation": {"source": "a calculated one from the Alexandria database", "space_group": "P4/mmm", "cell": {"a": 4.365, "c": 17.465}, "sites": [["Zr", "1a", 0, 0, 0], ["Zr", "1b", 0, 0, 0.5], ["Zr", "2g", 0, 0, 0.249], ["Zr", "4i", 0, 0.5, 0.1249], ["Zr", "4i", 0, 0.5, 0.3749], ["Zn", "1c", 0.5, 0.5, 0], ["Zn", "2h", 0.5, 0.5, 0.2491], ["Al", "1d", 0.5, 0.5, 0.5]]}}, "values": {"formation_energy_eV_per_atom": -0.175, "energy_above_hull_meV_per_atom": 24, "cohesive_energy_eV_per_atom": 4.94, "band_gap_eV": 0.0, "states_at_fermi_level_per_eV_per_atom": 0.82, "unenhanced_sommerfeld_coefficient_mJ_per_K2_per_mol_of_atoms": 1.93, "density_g_per_cm3": 6.64, "volume_Å3_per_atom": 20.6, "magnetic_order": "none", "dimensions_of_bonding": 3, "is_polar": false, "nearest_neighbours_Å": {"Zr–Zn": 3.06, "Zr–Zr": 3.06, "Zr–Al": 3.08}, "neighbours": {"Zr1, Zr3 and Zr4": "8 Zr at 3.06 to 3.09 Å and 4 Zn at 3.06 to 3.08 Å [cuboctahedron]", "Zr2": "4 Al at 3.08 Å and 8 Zr at 3.08 Å [cuboctahedron]", "Zr5": "8 Zr (6 at 3.08 and 2 at 3.09 Å), 2 Al at 3.08 Å and 2 Zn at 3.09 Å [cuboctahedron]", "Zn1 and Zn2": "12 Zr at 3.06 to 3.09 Å [cuboctahedron]", "Al": "12 Zr at 3.08 Å [cuboctahedron]"}, "lowest_mixture_of_other_formulas": [{"formula": "ZrZn", "space_group": "Pm-3m", "share_of_atoms": 0.375, "formation_energy_eV_per_atom": -0.322, "structure_is_from": "the Materials Project"}, {"formula": "Zr", "share_of_atoms": 0.375}, {"formula": "Zr3Al", "space_group": "Pm-3m", "share_of_atoms": 0.25, "formation_energy_eV_per_atom": -0.309, "structure_is_from": "the Materials Project"}], "energy_above_that_mixture_meV_per_atom": 24}, "notes_on_the_results": {"notes": ["The relaxed crystal is itself among the listed phases, one from Alexandria.", "No lower state came from starting with parallel or opposed spins."]}, "run_times": {"relaxation_and_ground_state": ["The learned potential PET-MAD, first guess at the structure, which DFT may not use (16 atoms): 13 s on 4 vCPUs (AMD EPYC).", "r²SCAN single point, 12 runs (16 atoms): from 13 s (98 k-points, light settings) to 30 s (32 k-points, spin-polarised) on 4 vCPUs (AMD EPYC), summing to 4.0 min.", "r²SCAN single point, 2 runs (16 atoms): 12 s (98 k-points, spin-polarised, light settings) and 19 s (676 k-points) on 16 vCPUs (AMD EPYC).", "r²SCAN relaxation (16 atoms, 144 k-points, 5 steps): 14 s on 16 vCPUs (AMD EPYC).", "r²SCAN single point with band energies (16 atoms, 243 k-points, bands at 100 k-points): 15 s on 16 vCPUs (AMD EPYC).", "Together these used 33 vCPU-minutes."]}}